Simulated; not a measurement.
{"formula": "Ba2LaFe3O8", "space_group": "P4/mmm", "property": "band gap and magnetic moments under pressure", "method": {"name": "r²SCAN+U (U = 2.5 eV on Fe), from cells of slightly less and more volume with the shape and atoms relaxed, at 0 K", "program": "dft", "known_error": "In our tests of r²SCAN on nine mostly stiff crystals without moments, the gap's dE/d ln V was on average 1.0 eV from the measured one and its dE/dP 7 meV per GPa, though a soft crystal's error per GPa can be many times that, and those tests say nothing of a magnet's slopes."}, "notes": ["The remaining notes are on the crystal's structure and ground state.", "In our tests on oxides, the gap in r²SCAN with a U missed measured ones by 0.5 eV on average, and was about as often too wide as too narrow.", "r²SCAN+U can choose the wrong magnetic order, or give one to a crystal that really has none."], "values": {"gap_slope_with_pressure_meV_per_GPa": -42.1, "gap_slope_with_log_volume_eV": 5.75, "least_direct_gap_slope_with_log_volume_eV": 4.85, "log_moment_slope_with_log_volume": 0.13, "hydrostatic_bulk_modulus_GPa": 137}, "structure": {"cell": {"a": 3.978, "c": 11.975}, "sites": [["Ba", "2g", 0, 0, 0.3411], ["La", "1a", 0, 0, 0], ["Fe", "1d", 0.5, 0.5, 0.5], ["Fe", "2h", 0.5, 0.5, 0.1685], ["O", "2e", 0, 0.5, 0.5], ["O", "2h", 0.5, 0.5, 0.3213], ["O", "4i", 0, 0.5, 0.1279]], "relaxed_in": "r²SCAN+U (U = 2.5 eV on Fe)", "starting_structure": "a guess, made by putting other elements into another crystal's structure, and relaxing or resizing it with learned potentials"}, "ground_state": {"method": "r²SCAN+U", "program": "dft", "energy_above_hull_meV_per_atom": 3, "band_gap_eV": 1.3, "magnetic_order": "antiferromagnetic"}, "notes_on_the_results": {"notes": ["With 2% less and more volume (steps of 0.02 in ln V), and the shape and atoms relaxed, in the same magnetic order, the pressure changes by +2.85 and −2.62 GPa, which is a bulk modulus of 137 GPa. Each 1% of volume changes a by 0.25% and c by 0.50%.", "The r²SCAN+U gap changes by −114 meV when squeezed and by +116 meV when stretched, so dE/d ln V is 5.75 eV and dE/dP is −42.1 meV per GPa.", "The least direct gap changes by −97 meV when squeezed and by +97 meV when stretched, so its dE/d ln V is 4.85 eV and its dE/dP is −35.4 meV per GPa.", "The integral of the spin density's size, which is 0.95 μB per atom, changes by −0.27% when squeezed and by +0.25% when stretched, so d ln m/d ln V is 0.13."]}, "run_times": {"this_property": ["r²SCAN+U relaxation in a fixed cell, 5 runs (28 atoms, 100 k-points, spin-polarised): from 15 s (1 step) to 35 s (5 steps) on 16 vCPUs (AMD EPYC), summing to 2.3 min.", "r²SCAN+U single point with band energies, 3 runs (28 atoms, 100 k-points, spin-polarised): from 21 s (bands at 22 k-points) to 23 s (bands at 33 k-points) on 16 vCPUs (AMD EPYC), summing to 65 s.", "Together these used 55 vCPU-minutes."]}}